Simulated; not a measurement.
{"formula": "LiSrLuS3", "space_group": "C2/m", "property": "band gap under pressure", "method": {"name": "r²SCAN, from cells of slightly less and more volume with the shape and atoms relaxed, at 0 K", "program": "dft", "known_error": "In our tests of r²SCAN on nine mostly stiff crystals without moments, the gap's dE/d ln V was on average 1.0 eV from the measured one and its dE/dP 7 meV per GPa, though a soft crystal's error per GPa can be many times that."}, "notes": ["The remaining notes are on the crystal's structure and ground state.", "The gap in r²SCAN is typically 20 to 30% too narrow, by our tests."], "values": {"gap_slope_with_pressure_meV_per_GPa": -54.1, "gap_slope_with_log_volume_eV": 3.29, "least_direct_gap_slope_with_log_volume_eV": 2.54, "hydrostatic_bulk_modulus_GPa": 60.8}, "structure": {"cell": {"a": 16.716, "b": 3.912, "c": 8.266, "beta": 104.1}, "sites": [["Li", "4i", 0.0036, 0, 0.701], ["Sr", "4i", 0.3651, 0, 0.9346], ["Lu", "4i", 0.3349, 0, 0.4154], ["S", "2a", 0, 0, 0], ["S", "2d", 0, 0.5, 0.5], ["S", "4i", 0.169, 0, 0.3622], ["S", "4i", 0.174, 0, 0.8074]], "relaxed_in": "r²SCAN", "starting_structure": "a calculated one from the Open Quantum Materials Database"}, "ground_state": {"method": "r²SCAN", "program": "dft", "energy_above_hull_meV_per_atom": 9, "band_gap_eV": 2.1, "magnetic_order": "none"}, "notes_on_the_results": {"notes": ["With 2% less and more volume (steps of 0.02 in ln V), and the shape and atoms relaxed, the pressure changes by +1.27 and −1.16 GPa, which is a bulk modulus of 60.8 GPa. Each 1% of volume changes a by 0.33%, b by 0.29% and c by 0.37%, and the angles too.", "The r²SCAN gap changes by −68 meV when squeezed and by +64 meV when stretched, so dE/d ln V is 3.29 eV and dE/dP is −54.1 meV per GPa.", "The least direct gap changes by −51 meV when squeezed and by +51 meV when stretched, so its dE/d ln V is 2.54 eV and its dE/dP is −41.7 meV per GPa."]}, "run_times": {"this_property": ["r²SCAN relaxation in a fixed cell, 7 runs (12 atoms, 160 k-points): from 5 s (1 step) to 22 s (3 steps) on 16 vCPUs, summing to 96 s.", "r²SCAN single point with band energies, 3 runs (12 atoms, 36 k-points, bands at 44 k-points): 24 s each on 4 vCPUs (Intel Xeon), summing to 72 s.", "Together these used 30 vCPU-minutes."]}}